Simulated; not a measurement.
{"formula": "SrZnPF", "space_group": "P4/nmm", "property": "point defect", "of": {"defect": "O on P's site"}, "method": {"name": "r²SCAN supercell at one k-point, searched from several starting structures in PBEsol, corrected for its size, and set against HSE06's band edges", "program": "VASP 6.6.1, with our DFT code for the band edges and the permittivity, and pydefect 0.10.1 for the correction"}, "notes": ["Charges from +1 to −1 were calculated, in a supercell of 64 atoms whose images lie 11.4 Å apart. There, at one mean-value k-point, away from Γ, VASP relaxed ten defect structures with PBEsol, and then, with r²SCAN, the best at each charge that the defect held. A relaxation stops, often at its first step in the second functional, once it is predicted to gain under 4 meV more in the first or 8 meV in the second, and that gain is counted. One that runs out of steps may have up to 50 meV left. The size correction (after Kumagai and Oba) uses a static permittivity of 12.1 to 16.5 by axis.", "F₂ and O₂ are taken as no richer than at 1000 K and 1 bar, and all else is at 0 K.", "Only the nearest neighbours are listed, so longer bonds may be left out.", "The remaining notes are on the crystal's structure and ground state.", "The gap in r²SCAN is typically 20 to 30% too narrow, by our tests."], "caution": "Some of these results are doubtful; see the notes after them.", "values": {"host_band_gap_eV": 1.71, "stable_charges": [1, -1], "further_charges_may_be_stable": true, "transition_levels": [{"charges": "+1/-1", "above_valence_band_eV": 1.3, "below_conduction_band_eV": 0.41}], "formation_energy_with_fermi_level_at_valence_band_top_eV": {"+1": 1.14, "-1": 3.74}, "formation_energy_with_fermi_level_in_mid_gap_eV": 2.0, "growth_for_these_energies": {"favours_the_defect": "most", "chemical_potentials_from_elements_at_0_K_eV": {"O": -4.25, "P": -1.17}, "in_equilibrium_with": ["solid SrF₂ from the Materials Project", "solid SrO from the Materials Project", "solid Sr₄Zn₅₁ from the Materials Project", "solid Sr₅(PO₄)₃F from the Materials Project"]}}, "structure": {"origin_choice": 2, "cell": {"a": 4.013, "c": 9.014}, "sites": [["Sr", "2c", 0.25, 0.25, 0.3412], ["Zn", "2a", 0.75, 0.25, 0], ["P", "2c", 0.25, 0.25, 0.8392], ["F", "2b", 0.75, 0.25, 0.5]], "relaxed_in": "r²SCAN", "starting_structure": "a measured one from the Crystallography Open Database"}, "ground_state": {"method": "r²SCAN", "program": "our DFT code", "energy_above_hull_meV_per_atom": 0, "magnetic_order": "none"}, "notes_on_the_results": {"notes": ["Aligned by the mean electrostatic potential, HSE06's valence-band top lies 0.29 eV below r²SCAN's, and its conduction-band bottom 0.23 eV above r²SCAN's, whose gap is 1.19 eV with the supercell's settings. Unless it is said below, a deep level stays put while those edges move, so its depth changes by that edge's shift.", "The level (+1/−1) is where those two charges cross, but the charge 0 may be stable between them, since the search for a trapped electron found only one that has at most a quarter of its orbital on any one atom, and whose depth this method can't give. The charge of −1 may not be stable at all, since the state at a charge of 0 may lie lower.", "At a charge of +1, it has 4 Zn at 2.15 to 2.18 Å, where P had 4 Zn at 2.48 Å and 4 Sr at 3.27 Å (of which 4 Sr are now 3.64 to 3.67 Å away), and lies 0.6 Å off the site. At a charge of −1, it has 2 Zn at 1.97 Å and 3 Sr at 2.38 to 3.33 Å, where P had 4 Zn at 2.48 Å and 4 Sr at 3.27 Å (of which 1 Sr is now 4.29 Å away and 2 Zn are now 3.17 Å away), and lies 1.1 Å off the site.", "These further numbers aren't settled. A state at a charge of 0 isn't counted, since a carrier might trap itself more deeply. If it is counted, then by r²SCAN's own states, at +1, 0 and −1, the metastable (+1/0) lies 0.38 eV below the conduction-band bottom. At a charge of 0 the search for a trapped electron found one that is bound by 0.25 eV, but only 18% of it lies on its leading atom. The distortion that traps the electron costs 0.74 eV, so that its light would peak at 0.72 eV."], "on_the_method": {"known_error": "Twenty donors' levels were 0.15 eV from measured ones on average, but the seven deeper than 0.1 eV were 0.4 off and the worst 1.4; formation energies were 0.5 eV off for Schottky and Frenkel pairs, nearly all in halides, and a like calculation of neutral oxygen vacancies was 0.8 eV off."}}, "run_times": {"this_property": ["Our DFT code, r²SCAN single point (8 atoms, 64 k-points): 5 s on 4 vCPUs (AMD EPYC).", "Our DFT code, HSE06 single point (8 atoms, 147 k-points): 21 s on 16 vCPUs (AMD EPYC).", "Our DFT code, r²SCAN single point with band energies (8 atoms, 128 k-points, bands at 4 k-points): 7 s on 4 vCPUs (AMD EPYC).", "Our DFT code, r²SCAN DFPT Γ-point phonons, permittivity and Born charges with their ground state (8 atoms, 144 k-points, 1,152-point k-mesh for the density and further k-points of its own for the field's response): 47 s on 16 vCPUs (AMD EPYC).", "pydefect, finite-size charge corrections, 12 runs: 2 to 4 s each on 4 vCPUs, summing to 35 s.", "Its runs, timed or not, include those on the perfect crystal, and any on an element, but not those behind its hull of competing phases."]}}